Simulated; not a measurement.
{"layers_of": "F", "formula": "F", "series": "Only the coverage changes.", "face": "NiSi(111)", "about": "Part of a network of reactions for the thermal atomic layer deposition of NiSi on itself. The slab was cut from the crystal at rev-vdW-DF2's lattice (a = 5.156, b = 3.364, c = 5.600 Å), and is 8.2 Å thick, with its lowest 57% of atoms held and Ni and Si outermost. In rev-vdW-DF2 it had the lowest surface energy, by only 1 to 3%, of 39 endings of 9 low-index faces that aren't polar, each in its smallest cell, at chemical potentials midway between those of the film's equilibria with its two neighbouring solids. In rev-vdW-DF2's tests of this slab with Cl, CO and an adatom, a finer k-mesh than the energies' moved an energy of adsorption by up to 0.01 eV (0.8%), a wider cell (where the site was the same) by 0.009 eV (0.7%), and more held layers by 0.03 eV (2.3%), where the percentages are of those energies' mean size.", "method": "Plane-wave PAW DFT in our DFT code. rev-vdW-DF2 made the structures and vibrations, from starts that learned potentials proposed, and r²SCAN+rVV10, optB88-vdW and RPBE are single points on those structures. optB88-vdW is close kin to rev-vdW-DF2, so their agreement shows little. RPBE has no dispersion, so it binds large fragments too weakly, to the slab and to each other. A star marks what is adsorbed. Energies are electronic, with no zero-point energy unless they say so. PET-MAD ran with D3 dispersion. The slab is Ni42Si48, with its lowest 51 atoms held, in a cell of 1.16 nm² by 25 Å, with a dipole correction. Its k-mesh is 2×2 shifted for structures and 3×3 shifted for energies, which are extrapolated from a Gaussian smearing of 0.2 eV. Each energy had a search for lower electronic states. rev-vdW-DF2's also tested for a magnet, and the other methods have spin only where it found one. Each layer is the lowest that was found with every copy whole and touching the slab, and with no atom of the slab over about 1.8 Å from its site. It has to repeat with the cell, so an order that doesn't fit is missed. Copies may not come within bonding distance, of about 1.25 single bonds, except by metal, Si or B atoms, or as bare P. Nothing here tests a layer against breaking up, or against a compound of the film.", "known_errors": ["Against 9 binding energies of H, O and small molecules on Ru, Rh and Ir, derived from measurements, the mean absolute error was 0.33 eV (29% of the mean size) in rev-vdW-DF2, 0.49 (43%) in r²SCAN+rVV10, 0.33 (29%) in optB88-vdW and 0.29 (25%) in RPBE. In rev-vdW-DF2, all of them were too strong. RPBE's error is mostly that of NH₃ and two alkanes, which it binds too weakly or not at all. In rev-vdW-DF2, 7 differences between them of over 0.2 eV (0.61 on average) were 25% off, and 100% had the right sign. So rev-vdW-DF2 missed our pass mark (0.2 eV and 25%, with differences under 50% off and 85% right in sign). Trends between faces are barely tested. No measured case had a halogen, a precursor or a large ligand, or was on Mo or a compound.", "Against the 7 densest layers seen in vacuum on Ru and Rh, the mean absolute error was 0.10 of a layer (17% of the mean size) in rev-vdW-DF2, 0.14 (23%) in r²SCAN+rVV10, 0.10 (17%) in optB88-vdW and 0.08 (14%) in RPBE. Ours end where one more molecule binds by under 30 kT, partly at assumed temperatures, and Cl's and Br's were 56% and 31% too dense in rev-vdW-DF2, though slow sticking may limit the measured ones. Against 2 measured falls of binding with coverage on Ru, the mean absolute error was 0.18 eV (41% of the mean size) in rev-vdW-DF2, 0.15 (34%) in r²SCAN+rVV10, 0.18 (40%) in optB88-vdW and 0.07 (16%) in RPBE. So rev-vdW-DF2 met our pass mark (20% in the layers, and 0.2 eV and 50% in the falls). No measured case was of a large ligand, or on Mo or a compound.", "For 42 random fragments and faces, a search twice as long from another seed differed by 0.010 eV a copy on average over 216 counts (4% of their mean change with coverage), and 0.24 at worst, where no atom of the slab had moved by over 0.8 Å. Where one had, it was 0.037 eV a copy on average over 69 counts (11% of their mean change with coverage), and 0.23 at worst.", "In 54 random cases with no spin in the narrower cells, VASP's r²SCAN+rVV10 gave the changes in a copy's mean energy with coverage within 0.011 eV of this program's on average (2.4% of their mean size), and 0.05 eV at worst."], "search": "At each count the learned potential PET-MAD began 64 to 112 relaxations, of ordered and random arrangements and of changes to the lowest. Another learned potential also ranked the lowest, with short anneals. DFT relaxed up to 7 of each count, and a lower one may exist.", "reaction": "½ F2(g) → F*", "how_to_read": "A further copy's energy is the mean for those added since the row before. Structures have z from the clean slab's highest atom. Only the last listed copy vibrates, with everything else still, and it needn't be a typical one.", "clean_face_in_rev-vdW-DF2": {"sides_Å": [[12.21, 0.0], [-3.64, 9.48]], "repeats_of_its_smallest_cell": 3, "work_function_eV": 4.92, "highest_atoms_Å": "Ni -0.80 9.46 -1.69; Ni 4.48 6.30 -1.69; Ni 9.76 3.14 -1.69; Ni 3.29 2.61 -1.37; Ni 4.93 8.94 -1.37; Ni -2.00 5.78 -1.37; Si 1.27 3.45 -0.60; Si 6.56 0.29 -0.60; Si 8.20 6.61 -0.60; Ni 5.72 2.53 -0.51; Ni 7.36 8.85 -0.51; Ni 0.44 5.69 -0.52; Si 0.93 0.04 -0.30; Si 2.57 6.36 -0.30; Si 7.86 3.20 -0.30; Si 4.21 4.40 -0.20; Si 9.50 1.24 -0.20; Si -1.07 7.57 -0.20; Ni 1.14 8.19 -0.25; Ni 6.43 5.03 -0.25; Ni -0.50 1.86 -0.25; Si 4.20 0.91 0.00; Si 5.84 7.23 0.00; Si -1.08 4.07 0.00"}, "layers": [{"copies": 1, "per_nm²": 0.9, "each_further_copy_eV": {"rev-vdW-DF2": -4.47, "r²SCAN+rVV10": -4.77, "optB88-vdW": -4.52, "RPBE": -4.23, "range": "0.54 eV, 12% of their mean size (0.30 eV without RPBE)", "signs": "agree"}, "in_rev-vdW-DF2": {"copies_by_their_bonds": {"F to 1 Si": 1}, "bonds_to_the_slab_Å": {"F–Si": "1.62"}, "mean_bader_charge_e": -0.86, "work_function_eV": 5.1, "largest_move_of_a_slab_atom_Å": 0.07, "the_last_copy's_wavenumbers_cm-1": "136 144 619", "structure_Å": "F 3.72 1.03 1.58"}}, {"copies": 3, "per_nm²": 2.6, "each_further_copy_eV": {"rev-vdW-DF2": -4.47, "r²SCAN+rVV10": -4.77, "optB88-vdW": -4.51, "RPBE": -4.23, "range": "0.54 eV, 12% of their mean size (0.30 eV without RPBE)", "signs": "agree"}, "mean_of_all_copies_eV": {"rev-vdW-DF2": -4.47, "r²SCAN+rVV10": -4.77, "optB88-vdW": -4.52, "RPBE": -4.23}, "in_rev-vdW-DF2": {"copies_by_their_bonds": {"F to 1 Si": 3}, "bonds_to_the_slab_Å": {"F–Si": "1.62"}, "to_the_nearest_other_copy_Å": "6.16", "mean_bader_charge_e": -0.86, "work_function_eV": 5.47, "largest_move_of_a_slab_atom_Å": 0.07, "the_last_copy's_wavenumbers_cm-1": "135 144 623", "structure_Å": "F -1.56 4.17 1.58; F 5.36 7.33 1.58; F 3.72 1.01 1.58"}}, {"copies": 6, "per_nm²": 5.2, "each_further_copy_eV": {"rev-vdW-DF2": -4.06, "r²SCAN+rVV10": -4.33, "optB88-vdW": -4.12, "RPBE": -3.76, "range": "0.57 eV, 14% of their mean size (0.27 eV without RPBE)", "signs": "agree"}, "mean_of_all_copies_eV": {"rev-vdW-DF2": -4.26, "r²SCAN+rVV10": -4.55, "optB88-vdW": -4.32, "RPBE": -4.0}, "in_rev-vdW-DF2": {"copies_by_their_bonds": {"F to 1 Si": 6}, "bonds_to_the_slab_Å": {"F–Si": "1.61 to 1.62"}, "to_the_nearest_other_copy_Å": "3.29 to 3.30", "mean_bader_charge_e": -0.86, "work_function_eV": 6.0, "largest_move_of_a_slab_atom_Å": 0.32, "the_last_copy's_wavenumbers_cm-1": "132 149 615", "structure_Å": "F 5.42 7.43 1.61; F -1.51 4.27 1.61; F 3.78 1.11 1.61; F 9.00 1.24 1.39; F -1.56 7.56 1.40; F 3.72 4.40 1.39"}}, {"copies": 9, "per_nm²": 7.8, "each_further_copy_eV": {"rev-vdW-DF2": -3.71, "r²SCAN+rVV10": -3.97, "optB88-vdW": -3.79, "RPBE": -3.42, "range": "0.55 eV, 15% of their mean size (0.26 eV without RPBE)", "signs": "agree"}, "mean_of_all_copies_eV": {"rev-vdW-DF2": -4.08, "r²SCAN+rVV10": -4.36, "optB88-vdW": -4.14, "RPBE": -3.8}, "in_rev-vdW-DF2": {"copies_by_their_bonds": {"F to 1 Si": 9}, "bonds_to_the_slab_Å": {"F–Si": "1.60 to 1.61"}, "to_the_nearest_other_copy_Å": "2.65 to 2.73", "mean_bader_charge_e": -0.84, "work_function_eV": 6.53, "largest_move_of_a_slab_atom_Å": 0.37, "the_last_copy's_wavenumbers_cm-1": "147 168 637", "structure_Å": "F -1.49 7.37 1.36; F 4.01 1.08 1.60; F 9.07 1.04 1.37; F 3.79 4.20 1.37; F -1.28 4.24 1.60; F 5.65 7.40 1.60; F 3.01 6.73 1.45; F 8.29 3.57 1.45; F 1.37 0.41 1.45"}}, {"copies": 12, "per_nm²": 10.4, "each_further_copy_eV": {"rev-vdW-DF2": -3.34, "r²SCAN+rVV10": -3.53, "optB88-vdW": -3.45, "RPBE": -3.03, "range": "0.50 eV, 15% of their mean size (0.19 eV without RPBE)", "signs": "agree"}, "mean_of_all_copies_eV": {"rev-vdW-DF2": -3.9, "r²SCAN+rVV10": -4.15, "optB88-vdW": -3.97, "RPBE": -3.61}, "in_rev-vdW-DF2": {"copies_by_their_bonds": {"F to 1 Si": 12}, "bonds_to_the_slab_Å": {"F–Si": "1.60 to 1.62"}, "to_the_nearest_other_copy_Å": "2.63 to 2.73", "mean_bader_charge_e": -0.83, "work_function_eV": 7.16, "largest_move_of_a_slab_atom_Å": 0.46, "the_last_copy's_wavenumbers_cm-1": "147 170 652", "structure_Å": "F 8.55 6.36 1.43; F 6.91 0.04 1.42; F 9.39 1.04 1.40; F 4.11 4.20 1.40; F 8.25 3.41 1.44; F 1.33 0.26 1.44; F -1.18 7.37 1.40; F 1.63 3.20 1.43; F -1.34 4.20 1.55; F 3.94 1.03 1.55; F 5.58 7.36 1.55; F 2.97 6.58 1.44"}}, {"copies": 15, "per_nm²": 13.0, "mean_of_all_copies_eV": {"rev-vdW-DF2": -3.71, "r²SCAN+rVV10": -3.97, "optB88-vdW": -3.79, "RPBE": -3.39}, "in_rev-vdW-DF2": {"copies_by_their_bonds": {"F to 1 Si": 12, "F to 1 Ni and 1 Si": 2, "F to 2 Si": 1}, "bonds_to_the_slab_Å": {"F–Ni": "2.05 to 2.12", "F–Si": "1.59 to 1.81"}, "to_the_nearest_other_copy_Å": "2.34 to 2.94", "mean_bader_charge_e": -0.83, "work_function_eV": 6.96, "largest_move_of_a_slab_atom_Å": 1.42, "the_last_copy_is_bonded": "F to 1 Si", "the_last_copy's_wavenumbers_cm-1": "114 232 692", "structure_Å": "F 9.78 0.88 1.31; F 8.60 6.09 1.26; F 4.33 0.38 1.54; F 3.57 5.06 1.17; F -1.23 4.22 1.53; F 5.52 7.24 1.49; F 1.58 3.43 1.59; F 1.86 0.80 1.61; F -0.97 7.35 1.26; F 2.56 7.17 1.08; F -3.20 8.58 0.69; F 4.30 2.96 1.98; F 8.77 3.14 0.91; F 7.16 0.10 1.48; F 6.89 3.28 2.50"}}, {"copies": 16, "per_nm²": 13.8, "mean_of_all_copies_eV": {"rev-vdW-DF2": -3.7, "r²SCAN+rVV10": -3.97, "optB88-vdW": -3.77, "RPBE": -3.37}, "in_rev-vdW-DF2": {"copies_by_their_bonds": {"F to 1 Si": 14, "F to 1 Ni and 1 Si": 2}, "bonds_to_the_slab_Å": {"F–Ni": "1.99 to 2.06", "F–Si": "1.59 to 1.71"}, "to_the_nearest_other_copy_Å": "2.42 to 2.84", "mean_bader_charge_e": -0.83, "work_function_eV": 7.05, "largest_move_of_a_slab_atom_Å": 1.76, "the_last_copy_is_bonded": "F to 1 Si", "the_last_copy's_wavenumbers_cm-1": "166 226 658", "structure_Å": "F 4.32 3.24 1.89; F 7.20 0.52 1.74; F 1.56 7.05 2.04; F 1.59 3.51 1.50; F -1.07 7.47 1.13; F 2.07 0.94 1.46; F 8.18 3.25 1.50; F 9.11 8.85 0.46; F 3.23 5.49 1.05; F 5.92 5.63 1.67; F 4.41 7.59 1.71; F 10.00 1.20 1.36; F 8.68 6.21 1.03; F -1.37 4.27 1.52; F 6.69 7.83 0.83; F 4.43 0.09 1.28"}}, {"copies": 17, "per_nm²": 14.7, "mean_of_all_copies_eV": {"rev-vdW-DF2": -3.6, "r²SCAN+rVV10": -3.87, "optB88-vdW": -3.67, "RPBE": -3.27}, "in_rev-vdW-DF2": {"copies_by_their_bonds": {"F to 1 Si": 12, "F to 1 Ni and 1 Si": 4, "F to 2 Si": 1}, "bonds_to_the_slab_Å": {"F–Ni": "2.04 to 2.17", "F–Si": "1.58 to 1.88"}, "to_the_nearest_other_copy_Å": "2.38 to 2.63", "mean_bader_charge_e": -0.82, "work_function_eV": 6.87, "largest_move_of_a_slab_atom_Å": 1.24, "the_last_copy_is_bonded": "F to 2 Si", "the_last_copy's_wavenumbers_cm-1": "245 333 434", "structure_Å": "F 1.20 0.13 1.19; F 6.82 7.92 0.80; F -1.20 7.36 1.03; F 8.65 6.29 0.72; F -0.82 2.53 1.84; F 9.40 0.87 1.49; F 6.01 5.71 1.45; F 3.87 0.50 1.42; F -0.28 4.91 1.20; F 1.74 3.07 1.37; F 4.53 7.60 1.75; F 9.74 4.40 2.24; F 6.75 0.15 1.47; F 2.12 6.89 1.18; F 7.55 2.99 1.87; F 4.52 2.98 1.93; F 3.42 4.90 1.06"}}], "denser_layers": "With 18 copies DFT's relaxations left no such layer: one of the slab's atoms left its site (7 starts). So the last row is where the search ended, and a real layer may saturate before or after it.", "unevenness": "In rev-vdW-DF2 these counts lie above patches of a thinner and a denser layer: 15 (0.40 eV a cell). Either the copies gather into islands, or the denser layer rebuilds the face, or the cell or the search missed a lower arrangement.", "lower_structures": ["In rev-vdW-DF2, with 15 in the cell, a start in which one of the slab's atoms left its site ended 0.29 eV a cell lower, so that layer is at best metastable.", "In rev-vdW-DF2, with 17 in the cell, a start in which one of the slab's atoms left its site ended 1.70 eV a cell lower, so that layer is at best metastable."], "whether_the_methods_agree_on_further_copies": {"margin_eV": 0.05, "on_each_member's_sign": {"agree": 5, "disagree": 0}, "on_each_pair's_order": {"agree": 9, "disagree": 0, "too_close_to_tell": 1}}, "doubts": ["Some of these results are doubtful; see the notes after them."], "notes_on_the_results": {"doubts": ["With 15, 16, 17 in the cell, atoms of the slab move by up to 1.8 Å, which the listed structures don't show. So those energies include a lifting of atoms or a rebuilding of the face, which wasn't searched for itself. They can lie several eV a cell above the lowest, so no further copy's energy is listed between such a row and the next."]}, "run_times": ["a search for a fragment's layers with the learned potential PET-MAD (114 atoms): 4,411 s on 16 vCPUs (AMD EPYC).", "anneals by molecular dynamics, and relaxations with a learned potential, and not DFT, 9 runs (91 to 108 atoms): 84 to 129 s each on one shared H100.", "relaxations with a learned potential, and not DFT, 9 runs (91 to 108 atoms): 1 to 5 s each on one shared H100.", "rev-vdW-DF2 relaxation of a slab in our DFT code, 42 runs (90 to 108 atoms): 40 to 466 s each on 16 vCPUs (AMD EPYC).", "rev-vdW-DF2 single point on a slab in our DFT code, with a search for lower electronic states, 10 runs (90 to 107 atoms): 27 to 523 s each on 16 vCPUs (AMD EPYC).", "r²SCAN+rVV10 single point on a slab in our DFT code, with a search for lower electronic states, 9 runs (90 to 107 atoms): 126 to 239 s each on 16 vCPUs (AMD EPYC).", "optB88-vdW single point on a slab in our DFT code, with a search for lower electronic states, 9 runs (90 to 107 atoms): 44 to 77 s each on 16 vCPUs (AMD EPYC).", "RPBE single point on a slab in our DFT code, with a search for lower electronic states, 9 runs (90 to 107 atoms): 29 to 67 s each on 16 vCPUs (AMD EPYC).", "rev-vdW-DF2 force constants of an adsorbate by finite differences in our DFT code, 8 runs (91 to 107 atoms): 95 to 172 s each on 16 vCPUs (AMD EPYC)."]}